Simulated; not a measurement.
{"formula": "Bi2NiO6", "space_group": "P4_2/mnm", "property": "magnetic ground state among collinear orders", "method": {"name": "r²SCAN+U (U = 2.4 eV on Ni)", "program": "dft", "known_error": "On oxides and halides with a U in our tests, it told rightly whether a magnet has a net moment or is an antiferromagnet in 158 of 184, missed measured ordered moments by 0.3 μB on average, and gave an order to 10 of 11 that really have none."}, "notes": ["The moments are spins alone, and a site's is that within a sphere whose radius is about 0.4 of its atom's shortest bond.", "The values with spin–orbit coupling rest on a further run, with no atom moved and the spins started along c. All the others leave it out.", "The ground state's band edges weren't searched for again with spin–orbit coupling, so its gap with that may be too wide. The ground state's two gaps alone don't show whether spin–orbit coupling has inverted the bands.", "In our tests on oxides of divalent Mn or Ni, the gap in r²SCAN with a U was mostly too narrow, by up to 1.8 eV."], "caution": "Some of these results are doubtful; see the notes after them.", "values": {"magnetic_order": "antiferromagnetic", "kind_of_order_is_decided_in_this_method": true, "net_moment_μB_per_formula_unit": 0.0, "site_moments_μB": {"Ni": [1.69, -1.69]}, "with_spin_orbit": {"sizes_of_spin_moments_μB": {"Ni": 1.68}}, "without_it_on_the_same_k_points": {"sizes_of_spin_moments_μB": {"Ni": 1.68}}, "list_of_orders": [{"order": "the ground state's order (spins opposed in half of the Ni–Ni pairs at 4.83 Å and half at 5.94 Å)", "energy_meV_per_magnetic_atom": -10.6}, {"order": "parallel spins", "energy_meV_per_magnetic_atom": 0}, {"order": "spins opposed in all of the Ni–Ni pairs at 4.83 Å and half at 5.94 Å", "energy_meV_per_magnetic_atom": 0.5}, {"order": "spins opposed in none of the Ni–Ni pairs at 4.83 Å and half at 5.94 Å", "energy_meV_per_magnetic_atom": 1.9}]}, "structure": {"cell": {"a": 4.83, "c": 9.727}, "sites": [["Bi", "4e", 0, 0, 0.3329], ["Ni", "2a", 0, 0, 0], ["O", "4f", 0.3012, 0.3012, 0], ["O", "8j", 0.309, 0.309, 0.3366]], "relaxed_in": "r²SCAN+U (U = 2.4 eV on Ni)", "starting_structure": "a calculated one from the Materials Project"}, "ground_state": {"method": "r²SCAN+U", "program": "dft", "energy_above_hull_meV_per_atom": 10}, "notes_on_the_results": {"notes": ["By their coarse meshes of k-points, the list's energies can be several meV off.", "Spins are opposed in half of the Ni–Ni pairs at 4.83 Å and in half at 5.94 Å. The spins form (100) layers 2.4 Å apart, two up and two down.", "This is the lowest state found from six collinear starts. The list's distances and energies, per Ni, are from rougher runs with fewer k-points, on the structure relaxed from parallel spins. With the full k-points, and relaxed only where that promised a gain, this state lies 11.9 meV per Ni below parallel spins. The list leaves out further states, from +4.2 up.", "The electrons with a U may settle in several states, and this is the lowest that a search found in this cell."]}}